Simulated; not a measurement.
{"formula": "ScHf3Te8", "space_group": "R-3m", "property": "optical response and colour of a metal", "method": {"name": "r²SCAN+rVV10", "program": "dft", "known_error": "In our tests on 21 metals, its reflectance near 633 nm missed the measured one by 4 percentage points in the median, but by 19 to 28 in copper, TiN and AuAl₂, and in an earlier test by 38 in VN."}, "notes": ["The spectrum is that of independent particles, without local fields or spin–orbit coupling. The free electrons' damping isn't calculated, but taken as 0.1 eV. The transitions between bands are smeared by 0.1 eV, and their lifetimes, which would smooth peaks and dips, are left out.", "A reflectance is a flat surface's at normal incidence, and the colour is that of its mirror reflection in daylight. They and ε are means over polarisations. The film is free-standing and has that mean ε, and the sunlight is AM1.5G. The sphere is far smaller than the wavelength, and a value for a range is a mean over photon energy. The dip is the lowest clear local minimum from 390 to 750 nm, and its place is only rough.", "Local fields would change ε most for light polarised perpendicular to its layers.", "The lowest plasmon is taken as the first energy at which ε₁ rises through zero with an ε₂ under 2, or under 5 if that zero is sharp. The strongest peak of energy loss can lie far higher. Over 8 eV ε₁ often grazes zero, so the plasmon can be many eV wide, and another zero could have counted. Its energy hasn't been tested against measurement."], "values": {"unscreened_plasma_energy_of_free_electrons_eV": 2.57, "least_unscreened_plasma_energy_over_polarisations_eV": 1.73, "polarisation_of_plasmon_and_onset": "across c", "lowest_plasmon_eV": 16.98, "interband_onset_eV": null, "reflectance_percent": {"450 nm": 24, "550 nm": 43, "633 nm": 50, "650 nm": 51}, "permittivity_at_633_nm": {"ε1": -0.53, "ε2": 13}, "dip_in_reflectance": {"wavelength_nm": 400, "reflectance_percent": 21}, "interband_ε2": {"0.5 eV": 15, "0.75 eV": 5.4, "1 eV": 2.5, "1.25 eV": 2.4, "1.5 eV": 14, "2 eV": 12, "3 eV": 4.3, "5 eV": 8.6}, "plasmonic_quality_−ε1/ε2_at_633_nm": 0.04, "colour_CIELAB": {"L*": 71, "a*": 1, "b*": 23, "C*": 23}, "sunlight_absorbed_by_an_opaque_piece_percent": 61, "daylight_through_a_10_nm_film_percent": 48, "width_of_hyperbolic_range_eV": 0.0, "absorption_of_a_small_sphere_in_water_um2_per_um3": {"400 to 700 nm": 21, "700 to 1350 nm": 3.0}, "mean_interband_ε2_from_800_to_2500_nm": 5.8}, "structure": {"cell": {"a": 7.94, "c": 20.739}, "sites": [["Sc", "3a", 0, 0, 0], ["Hf", "9e", 0.5, 0, 0], ["Te", "6c", 0, 0, 0.2486], ["Te", "18h", 0.1651, 0.8349, 0.5824]], "relaxed_in": "r²SCAN+rVV10", "starting_structure": "a calculated one from the Alexandria database"}, "ground_state": {"method": "r²SCAN+rVV10", "program": "dft", "energy_above_hull_meV_per_atom": 23, "magnetic_order": "none"}, "notes_on_the_results": {"notes": ["The free electrons' plasma energy is 2.57 eV (2.9 across c and 1.7 along c). The plasmon is given for light polarised across c, where the crystal conducts best. That polarisation's ε₁ first rises through zero at 0.90 eV, but with an ε₂ of 5.1 that is too damped to count as a plasmon. The lowest zero that is sharp, or has little loss, is the plasmon at 16.98 eV.", "Up to 8 eV, the mean ε₂ of the transitions between bands has local peaks of 23 at 1.7 eV and 9.7 at 4.8 eV. For light polarised across c, the ε₂ of the transitions between bands is already over 1 at 0.3 eV, the lowest energy that is looked at, so no onset is given. A clear window, in which it stays under 1 just above the plasmon, is looked for only where the plasmon lies under 5 eV.", "At 633 nm, by axis, ε is −5.5 + 16i across c and 9.3 + 8.4i along c. Depending on the polarisation, it reflects 58% across c and 34% along c, a contrast of 24 points.", "Between 0.5 and 5 eV, a small sphere of it in water absorbs with its most prominent peak at 2.42 eV, where its cross-section for each volume is 30 μm² per μm³ and ε is −1.4 + 5.5i for the polarisation that absorbs most. By 5 eV that cross-section has risen further, to 46. The sphere's plasmon needs ε₁ near −3.5 and a small ε₂.", "From 6.53 eV to 7.68 eV, ε₁ is negative for one polarisation and positive for another, and that is the widest of several such stretches. But to count as hyperbolic it has to be larger in size than ε₂ in both, and no such range is 0.05 eV wide. Within that stretch it comes nearest at 6.70 eV, where ε is −1.1 + 5.8i across c and 2.0 + 10i along c.", "The remaining notes are on the crystal's structure and ground state.", "The crystal's relaxation began in space group C2/m with 12 atoms in the primitive cell, and ended within 0.03 Å of the higher symmetry of space group R-3m."]}, "run_times": {"this_property": ["r²SCAN+rVV10 single point with independent-particle optics (12 atoms, 180 k-points, 231 bands, k·p interpolation between the k-points): 2.4 min on 16 vCPUs (Intel Xeon)."]}}